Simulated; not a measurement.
{"formula": "Gd3ONSe2", "space_group": "C2/m", "property": "Bader charges", "method": {"name": "r²SCAN, with Bader's analysis of the density", "program": "our DFT code", "known_error": "In our tests on over 100 crystals, our DFT code's and VASP's mean charges of an element differed by 0.01 e in the median, and by about 0.3 e at most, in perchlorates, where our DFT code's match a calculation with all the electrons."}, "notes": ["Sites are numbered by element in the order of the structure's list, and are given only where an element's atoms differ by 0.05 e or more.", "A Bader charge is not an oxidation state: in a salt it's usually smaller, and in an alloy it also counts how the atoms share the space.", "Our own script averages the atoms' charges, and gives any maximum of the density on a bond between two like atoms of a non-metal or metalloid to those atoms.", "The remaining notes are on the crystal's structure and ground state.", "The gap in r²SCAN is typically 20 to 30% too narrow, by our tests.", "r²SCAN can choose the wrong magnetic order, or give one to a crystal that really has none."], "caution": "The crystal's structure or ground state is in some doubt; see the notes after the results.", "values": {"mean_charges_e": {"Gd": 1.93, "O": -1.38, "N": -1.75, "Se": -1.34}, "charges_of_unlike_sites_e": {"Gd1": 1.98, "Gd2": 1.84, "Gd3": 1.98}, "mean_basin_volumes_Å3": {"Gd": 16.8, "O": 14.3, "N": 17.8, "Se": 33.8}}, "structure": {"cell": {"a": 15.625, "b": 3.953, "c": 9.8, "beta": 97.49}, "sites": [["Gd", "4i", 0.0448, 0, 0.2611], ["Gd", "4i", 0.1963, 0, 0.6745], ["Gd", "4i", 0.3912, 0, 0.054], ["O", "4i", 0.4647, 0, 0.8608], ["N", "4i", 0.0972, 0, 0.8115], ["Se", "4i", 0.2124, 0, 0.1504], ["Se", "4i", 0.3714, 0, 0.5267]], "relaxed_in": "r²SCAN", "starting_structure": "a calculated one from the Materials Project"}, "ground_state": {"method": "r²SCAN", "program": "our DFT code", "energy_above_hull_meV_per_atom": 1, "magnetic_order": "antiferromagnetic", "kind_of_order_is_decided_in_this_method": false}, "notes_on_the_results": {"notes": ["The remaining notes are on the crystal's structure and ground state.", "The magnetic order is undecided, since the lowest states are too close to rank with confidence."]}, "run_times": {"this_property": ["Our DFT code, r²SCAN single point with Bader charges (28 atoms, 80 k-points, spin-polarised): 83 s on 16 vCPUs (AMD EPYC)."]}}